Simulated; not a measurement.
{"title": "SiHCl₃(g) → SiHCl₂* + Cl*, at two bonded surface atoms (bare Si and bare Si) on otherwise H-covered Si(110)", "sort": "dissociative adsorption", "process": "epitaxy on Si from the vapour, or its doping, pretreatment or contamination", "equation": "SiHCl₃(g) → SiHCl₂* + Cl*", "surface": "H-covered Si(110): unreconstructed. Each dangling bond bears H, except at the reacting site. The site is two bonded surface atoms (Si and Si), which are bare. What it costs to uncover a site isn't counted. In the equation, * marks a group on the surface.", "molecules": ["trichlorosilane"], "series": [{"series": "dissociative adsorption, as the reaction changes (crystal: Si; face: (110); cover of the other sites: H; at two bonded surface atoms (bare Si and bare Si))", "what_changes": "the reaction", "here": "SiHCl₃(g) → SiHCl₂* + Cl*"}, {"series": "dissociative adsorption, as the face changes (reaction: SiHCl₃(g) → SiHCl₂* + Cl*; crystal: Si; cover of the other sites: H)", "what_changes": "the face", "here": "(110), at two bonded surface atoms (bare Si and bare Si)"}, {"series": "dissociative adsorption, as the crystal changes (reaction: SiHCl₃(g) → SiHCl₂* + Cl*; face: (110); cover of the other sites: H; site: two bonded surface atoms)", "what_changes": "the crystal", "here": "Si, at two bonded surface atoms (bare Si and bare Si)"}, {"series": "dissociative adsorption, as the site changes (reaction: SiHCl₃(g) → SiHCl₂* + Cl*; crystal: Si; face: (110); cover of the other sites: H)", "what_changes": "the site", "here": "at two bonded surface atoms (bare Si and bare Si)"}, {"series": "dissociative adsorption, as the site's atoms change (reaction: SiHCl₃(g) → SiHCl₂* + Cl*; crystal: Si; face: (110); cover of the other sites: H; site: two bonded surface atoms)", "what_changes": "the site's atoms", "here": "at two bonded surface atoms (bare Si and bare Si)"}], "method": {"slab": "The slab has 5 atomic layers, and was built at the bulk's r²SCAN+rVV10 lattice constants. Its lowest layer is held, as is the underside's ending of H. The top's reconstruction and cover were chosen, and weren't tested against others. For this record DFT relaxed all but the 24 held atoms of the slab's 82 (Si₆₀H₂₂), in a periodic cell of 11.53 by 10.87 Å at 90° (1.25 nm²) that is 27.5 Å high.", "dft": "Plane-wave PAW DFT in our DFT code, with a cutoff of 510 eV (around which the plane waves fade out), a 2×2 mesh of k-points shifted from Γ by 0.5 and 0.5 of a step, Gaussian smearing of 0.02 eV and a dipole correction. Each gas is one molecule in a box, at the same cutoff. Structures were converged on r²SCAN+rVV10's own forces, to 0.03 eV/Å unless a doubt says otherwise, by our optimiser, in which a learned potential only chooses the next point. Each energy is then a single point with a search for lower electronic states, magnetic ones included. The values in HSE06-D3(BJ), rev-vdW-DF2 and RPBE are such single points on r²SCAN+rVV10's structures, and not those methods' own minima or saddles. RPBE has no dispersion term, so can put a state that dispersion binds, as it does a large adsorbed molecule, far too high.", "search": "Paths were searched with the potential PET-MAD (PET-MAD-S 1.6, learned from r²SCAN without spin), with D3(BJ) added. From 2 choices of reacting atoms it relaxed 112 poses with the bonds half made, tried to climb from 16 of them to saddles, and drove the bonds from 10 other starts, and found 10 paths, repeats included. 2 of the lowest paths were then tried in DFT. The record gives one that runs downhill from the gas if there is one, and otherwise the lowest, preferring those without side reactions. Each saddle has a negative curvature in DFT, and was followed down on both sides. A lower path, or another reaction altogether, may exist. Any barrier between the gas and the path's start wasn't searched for in DFT.", "clusters": "A value “on a cluster” is the slab's in HSE06-D3(BJ), plus the named method's less HSE06-D3(BJ)'s on H13Cl3Si7, which is cut from each structure around the reacting atoms, with H on its 10 cut bonds. A gas is its own cluster. Those runs are our DFT code's, all-electron and scalar-relativistic, with the functionals in x2c-TZVPPall with added diffuse functions, and with no counterpoise correction. CCSD(T) is on restricted Hartree–Fock orbitals, with a frozen core and frozen natural orbitals, in x2c-TZVPPall, and MP2 adds the step to x2c-QZVPPall with diffuse functions, without extrapolating. Whatever the cluster leaves out, such as most of a molecule's binding by dispersion, stays the hybrid's. As a test of the cut, the change from r²SCAN+rVV10 to HSE06-D3(BJ) in the barrier differs by 0.02 eV between cluster and slab, or 9% of that value.", "zero_point_terms": "They are harmonic, from the vibrations of 13 atoms at and around the reacting bonds, with all the others held. Each is for r²SCAN+rVV10's own states, and needn't suit a method whose value is between others.", "warnings": "The optimiser's points go through the program's interface for dynamics, which can warn of a trajectory's energy whenever the search jumps to an unrelated structure. A real change of electronic state at a given structure shows against its single point, and is then listed as a doubt."}, "known_errors": ["This sort of step missed our check against measurements. Against 3 measured activation energies of hydrides' and HCl's sticking on Si(001) and Ge(001), with zero-point terms added and the lowest of our mechanisms for each, r²SCAN+rVV10 was off by 0.33 eV on average (98% of their mean size), and too low in each. On the same structures the error was 0.26 eV (77%) in HSE06-D3(BJ), 0.21 eV (62%) in rev-vdW-DF2, 0.19 eV (57%) in RPBE. An apparent activation energy of sticking is only a rough measure of the saddle's energy from the gas.", "In 94 random steps of this kind, a second search with two to four times the tries found a path more than 0.1 eV lower, or one with no barrier, in 6, where barriers averaged 1.0 eV. Six slower ones hadn't ended, and neither search can find a mechanism that wasn't among its routes.", "On our structures, mostly of non-metals, VASP's single points repeated 133 of r²SCAN+rVV10's barriers to 0.008 eV on average (1% of their mean size), and 159 reaction energies to 0.012 eV (1%). A finer k-mesh moved such values by under 0.01 eV on average (under 1%), and by 0.17 eV at most.", "Energies are electronic ones, extrapolated to no smearing, with no zero-point, thermal or entropy terms and no spin–orbit coupling. They hold for this slab and coverage, and the slab's size wasn't varied for this case."], "reacting_bonds": {"site_and_mechanism": "SiHCl₂ goes to a surface Si atom and Cl to the other", "bonds_to_form": ["Si83–Si5", "Cl84–Si2"], "bonds_to_break": ["Si83–Cl84"]}, "outcome": "One saddle was found on the path.", "values": [{"quantity": "barrier", "definition": "The energy of the saddle less that of the path's start.", "eV": {"r²SCAN+rVV10": 0.19, "CCSD(T) on a cluster": 0.28, "HSE06-D3(BJ)": 0.18, "rev-vdW-DF2": 0.2, "RPBE": 0.34, "ωB97M-V on a cluster": 0.23}, "agreement": "The slab's 3 methods with dispersion span 0.02 eV, or 11% of r²SCAN+rVV10's value.", "zero_point_term_to_add_eV": {"r²SCAN+rVV10": 0.0}}, {"quantity": "saddle's energy from the gas", "definition": "The energy of the saddle less that of the reactants apart. It's negative where the saddle lies below the gas's level.", "eV": {"r²SCAN+rVV10": -0.18, "CCSD(T) on a cluster": -0.14, "HSE06-D3(BJ)": -0.37, "rev-vdW-DF2": -0.17, "RPBE": 0.56, "ωB97M-V on a cluster": -0.27}, "agreement": "The slab's 3 methods with dispersion agree on the sign, and span 0.20 eV, or 111% of r²SCAN+rVV10's value. RPBE, without dispersion, has the opposite sign to r²SCAN+rVV10.", "zero_point_term_to_add_eV": {"r²SCAN+rVV10": 0.01}}, {"quantity": "reverse barrier", "definition": "The energy of the saddle less that of the path's end.", "eV": {"r²SCAN+rVV10": 2.2, "CCSD(T) on a cluster": 2.33, "HSE06-D3(BJ)": 2.22, "rev-vdW-DF2": 2.04, "RPBE": 1.85, "ωB97M-V on a cluster": 2.21}, "agreement": "The slab's 3 methods with dispersion span 0.18 eV, or 8% of r²SCAN+rVV10's value.", "zero_point_term_to_add_eV": {"r²SCAN+rVV10": -0.04}}, {"quantity": "largest rise", "definition": "Each method's own largest rise from one state to a later one, between the reactants and the products, among the states that it calculated. In r²SCAN+rVV10 it's from the path's start to the saddle.", "eV": {"r²SCAN+rVV10": 0.19, "CCSD(T) on a cluster": 0.28, "HSE06-D3(BJ)": 0.18, "rev-vdW-DF2": 0.2, "RPBE": 0.56, "ωB97M-V on a cluster": 0.23}, "agreement": "The slab's 3 methods with dispersion span 0.02 eV, or 11% of r²SCAN+rVV10's value.", "zero_point_term_to_add_eV": {"r²SCAN+rVV10": 0.0}}, {"quantity": "adsorption energy", "definition": "The energy of the path's start less that of the reactants apart. It's negative where the gas binds, before it reacts. Only places near the reacting sites were searched.", "eV": {"r²SCAN+rVV10": -0.37, "CCSD(T) on a cluster": -0.43, "HSE06-D3(BJ)": -0.54, "rev-vdW-DF2": -0.38, "RPBE": 0.22, "ωB97M-V on a cluster": -0.5}, "agreement": "The slab's 3 methods with dispersion agree on the sign, and span 0.17 eV, or 46% of r²SCAN+rVV10's value. RPBE, without dispersion, has the opposite sign to r²SCAN+rVV10.", "zero_point_term_to_add_eV": {"r²SCAN+rVV10": 0.01}}, {"quantity": "reaction energy", "definition": "The energy of the path's end less that of the reactants apart. It's negative where the step releases energy. The product is the minimum in which this path ends, and may not be the lowest.", "eV": {"r²SCAN+rVV10": -2.38, "CCSD(T) on a cluster": -2.47, "HSE06-D3(BJ)": -2.59, "rev-vdW-DF2": -2.21, "RPBE": -1.28, "ωB97M-V on a cluster": -2.48}, "agreement": "The slab's 3 methods with dispersion agree on the sign, and span 0.38 eV, or 16% of r²SCAN+rVV10's value. RPBE, without dispersion, has the same sign as r²SCAN+rVV10.", "zero_point_term_to_add_eV": {"r²SCAN+rVV10": 0.04}}], "rate_constants": {"about": "log₁₀ of rates in s⁻¹ over one saddle at one site, by harmonic transition-state theory. Each takes its method's energies, and r²SCAN+rVV10's quantum vibrations of the atoms that the zero-point terms cover, with those under 50 cm⁻¹ raised to that. The spread is that of the methods with dispersion. It isn't the whole error, since tunnelling, other paths, anharmonic motion and the other atoms' entropy are left out. None is given where a barrier is too low for the theory, or from a molecule that the method binds by under 3kT. They haven't been checked against measurements, and aren't rates of growth or etching.", "tables": [{"of": "From the gas over the saddle. It's for a free site and an ideal gas at 1 Torr, and holds while adsorbed molecules mostly desorb again. None is given where they would mostly fill the site.", "rates": [{"celsius": 400, "log10_per_second": {"r²SCAN+rVV10": 1.7, "CCSD(T) on a cluster": 1.4, "HSE06-D3(BJ)": 3.0, "rev-vdW-DF2": 1.6, "RPBE": -3.9, "ωB97M-V on a cluster": 2.3}, "spread_in_decades": 1.6}, {"celsius": 600, "log10_per_second": {"r²SCAN+rVV10": 1.6, "CCSD(T) on a cluster": 1.4, "HSE06-D3(BJ)": 2.6, "rev-vdW-DF2": 1.5, "RPBE": -2.7, "ωB97M-V on a cluster": 2.1}, "spread_in_decades": 1.2}, {"celsius": 800, "log10_per_second": {"r²SCAN+rVV10": 1.6, "CCSD(T) on a cluster": 1.4, "HSE06-D3(BJ)": 2.4, "rev-vdW-DF2": 1.5, "RPBE": -1.9, "ωB97M-V on a cluster": 2.0}, "spread_in_decades": 1.0}, {"celsius": 1000, "log10_per_second": {"r²SCAN+rVV10": 1.6, "CCSD(T) on a cluster": 1.4, "HSE06-D3(BJ)": 2.3, "rev-vdW-DF2": 1.5, "RPBE": -1.4, "ωB97M-V on a cluster": 1.9}, "spread_in_decades": 0.9}]}, {"of": "From the path's start over the saddle. The molecule can desorb instead, so this doesn't rank gases by how readily they react.", "rates": [{"celsius": 400, "log10_per_second": {"r²SCAN+rVV10": 10.3, "CCSD(T) on a cluster": 9.6, "HSE06-D3(BJ)": 10.4, "rev-vdW-DF2": 10.2, "RPBE": null, "ωB97M-V on a cluster": 10.0}, "spread_in_decades": 0.8}, {"celsius": 600, "log10_per_second": {"r²SCAN+rVV10": 10.7, "CCSD(T) on a cluster": 10.1, "HSE06-D3(BJ)": 10.7, "rev-vdW-DF2": 10.6, "RPBE": null, "ωB97M-V on a cluster": 10.4}, "spread_in_decades": 0.6}, {"celsius": 800, "log10_per_second": {"r²SCAN+rVV10": 10.8, "CCSD(T) on a cluster": 10.4, "HSE06-D3(BJ)": 10.9, "rev-vdW-DF2": 10.8, "RPBE": null, "ωB97M-V on a cluster": 10.7}, "spread_in_decades": 0.5}, {"celsius": 1000, "log10_per_second": {"r²SCAN+rVV10": 11.0, "CCSD(T) on a cluster": 10.6, "HSE06-D3(BJ)": 11.0, "rev-vdW-DF2": 10.9, "RPBE": null, "ωB97M-V on a cluster": 10.8}, "spread_in_decades": 0.4}]}, {"of": "Backwards from the path's end over the saddle.", "rates": [{"celsius": 400, "log10_per_second": {"r²SCAN+rVV10": -3.6, "CCSD(T) on a cluster": -4.5, "HSE06-D3(BJ)": -3.7, "rev-vdW-DF2": -2.3, "RPBE": -0.9, "ωB97M-V on a cluster": -3.7}, "spread_in_decades": 2.2}, {"celsius": 600, "log10_per_second": {"r²SCAN+rVV10": 0.2, "CCSD(T) on a cluster": -0.5, "HSE06-D3(BJ)": 0.1, "rev-vdW-DF2": 1.1, "RPBE": 2.3, "ωB97M-V on a cluster": 0.1}, "spread_in_decades": 1.6}, {"celsius": 800, "log10_per_second": {"r²SCAN+rVV10": 2.6, "CCSD(T) on a cluster": 2.0, "HSE06-D3(BJ)": 2.5, "rev-vdW-DF2": 3.3, "RPBE": 4.2, "ωB97M-V on a cluster": 2.5}, "spread_in_decades": 1.3}, {"celsius": 1000, "log10_per_second": {"r²SCAN+rVV10": 4.2, "CCSD(T) on a cluster": 3.7, "HSE06-D3(BJ)": 4.1, "rev-vdW-DF2": 4.8, "RPBE": 5.6, "ωB97M-V on a cluster": 4.1}, "spread_in_decades": 1.1}]}]}, "states": {"about": "All of these are r²SCAN+rVV10's, unless a key names another method. An atom's number is its place in the cell, and a bonded neighbour is any atom within about 1.3 times the sum of the covalent radii, which at a saddle can be a mere contact. Energies count from the surface before the step, with any arriving gas far away. An imaginary wavenumber is from DFT's curvature along a direction that the optimiser's model gave, so its size is a lower limit. Stiff vibrations are the harmonic ones above 1300 cm⁻¹, of the atoms around the reacting bonds alone. Bader's charges are left out where their basins were doubtful, and on a slab with covalent bonds between like atoms, where their signs can mislead. Löwdin's are on another scale, and are too positive by the electrons that their orbitals miss, as their mean shows. A slab's gap and edges are those of the whole thin slab at its k-points, surface states and underside included, so they aren't the material's own. Those points omit Γ, so they can overstate even the slab's gap, and serve only to compare states. Where a molecule has no bound empty level, its LUMO is a state of its box. The dipole is the whole cell's, and is positive where its positive end is on top.", "in_order": [{"state": "the surface before the step", "is": "a minimum", "stiff_vibrations_per_cm": [2136, 2160], "bonded_neighbours_Å": {"Si2": "Si5 2.28, Si4 2.37, Si14 2.41", "Si5": "Si2 2.28, Si17 2.32, Si3 2.34"}, "loewdin_charges_e": {"Si2": -0.14, "Si5": 0.22, "mean of all atoms": 0.04}, "gap_eV": {"r²SCAN+rVV10": 1.0, "HSE06-D3(BJ)": 1.41}, "band_edges_from_the_vacuum_eV": {"r²SCAN+rVV10": {"highest_filled": -5.14, "lowest_empty": -4.15}, "HSE06-D3(BJ)": {"highest_filled": -5.35, "lowest_empty": -3.94}}, "dipole_e_Å": -0.07}, {"state": "the arriving gas", "is": "a molecule of SiHCl₃", "lengths_Å": {"Si83–Cl84": 2.03}, "stiff_vibrations_per_cm": [2303], "bonded_neighbours_Å": {"Si83": "H87 1.47, Cl86 2.03, Cl84 2.03, Cl85 2.03", "Cl84": "Si83 2.03"}, "loewdin_charges_e": {"Si83": 1.09, "Cl84": -0.22, "mean of all atoms": 0.07}, "homo_lumo_gap_eV": {"r²SCAN+rVV10": 7.45, "HSE06-D3(BJ)": 8.21}}, {"state": "the path's start", "is": "a minimum", "energy_eV": -0.37, "lengths_Å": {"Si83–Si5": 3.87, "Cl84–Si2": 3.1, "Si83–Cl84": 2.06}, "stiff_vibrations_per_cm": [2135, 2148, 2315], "bonded_neighbours_Å": {"Si2": "Si5 2.29, Si14 2.33, Si4 2.34", "Si5": "Si2 2.29, Si3 2.38, Si17 2.40", "Si83": "H87 1.46, Cl86 2.02, Cl85 2.03, Cl84 2.06", "Cl84": "Si83 2.06"}, "loewdin_charges_e": {"Si2": 0.23, "Si5": -0.18, "Si83": 1.06, "Cl84": -0.19, "mean of all atoms": 0.04}, "gap_eV": {"r²SCAN+rVV10": 1.16, "HSE06-D3(BJ)": 1.58}, "dipole_e_Å": 0.01}, {"state": "the saddle", "is": "a saddle", "energy_eV": -0.18, "lengths_Å": {"Si83–Si5": 3.06, "Cl84–Si2": 2.41, "Si83–Cl84": 2.19}, "angles_deg": {"Cl84–Si83–Si5": 77, "Si83–Cl84–Si2": 97}, "imaginary_wavenumber_per_cm": 98, "stiff_vibrations_per_cm": [2138, 2145, 2310], "bonded_neighbours_Å": {"Si2": "Si5 2.30, Si14 2.33, Si4 2.35, Cl84 2.41", "Si5": "Si2 2.30, Si17 2.36, Si3 2.36", "Si83": "H87 1.46, Cl86 2.03, Cl85 2.07, Cl84 2.19", "Cl84": "Si83 2.19, Si2 2.41"}, "loewdin_charges_e": {"Si2": 0.28, "Si5": -0.22, "Si83": 0.98, "Cl84": -0.08, "mean of all atoms": 0.04}, "gap_eV": {"r²SCAN+rVV10": 1.67, "HSE06-D3(BJ)": 2.1}, "dipole_e_Å": -0.08}, {"state": "the path's end", "is": "a minimum", "energy_eV": -2.38, "lengths_Å": {"Si83–Si5": 2.37, "Cl84–Si2": 2.09, "Si83–Cl84": 4.15}, "stiff_vibrations_per_cm": [2165, 2180, 2259], "bonded_neighbours_Å": {"Si2": "Cl84 2.09, Si4 2.35, Si5 2.35, Si14 2.35", "Si5": "Si2 2.35, Si3 2.35, Si17 2.37, Si83 2.37", "Si83": "H87 1.47, Cl85 2.05, Cl86 2.06, Si5 2.37", "Cl84": "Si2 2.09"}, "loewdin_charges_e": {"Si2": 0.37, "Si5": -0.05, "Si83": 0.8, "Cl84": -0.24, "mean of all atoms": 0.04}, "gap_eV": {"r²SCAN+rVV10": 2.06, "HSE06-D3(BJ)": 2.49}, "dipole_e_Å": -0.29}]}, "structures": {"about": "Positions in Å of the reacting groups and the atoms that hold them, with the vacuum along +z. The slab is periodic in its plane, so two bonded atoms may be printed a cell apart. The minima and saddles are r²SCAN+rVV10's.", "the path's start": "Si2 4.04 1.73 14.48; Si3 7.65 1.41 14.86; Si4 1.96 2.74 14.81; Si5 5.85 2.94 15.18; Si14 3.87 -0.04 12.97; Si17 5.72 4.03 13.04; Si83 4.17 1.73 18.44; Cl84 3.58 0.24 17.16; Cl85 3.12 1.50 20.17; Cl86 6.15 1.55 18.81; H87 3.86 3.03 17.84", "the saddle": "Si2 3.96 1.60 14.59; Si3 7.62 1.40 14.85; Si4 1.91 2.73 14.81; Si5 5.80 2.89 15.07; Si14 3.84 -0.07 12.96; Si17 5.77 4.07 13.02; Si83 4.67 2.42 17.87; Cl84 4.04 0.63 16.79; Cl85 3.69 1.92 19.62; Cl86 6.62 2.40 18.42; H87 4.00 3.65 17.46", "the path's end": "Si2 3.83 1.40 14.86; Si3 7.69 1.36 14.89; Si4 1.89 2.73 14.87; Si5 5.77 2.73 14.93; Si14 3.85 -0.01 12.97; Si17 5.76 4.09 13.00; Si83 5.76 3.84 17.03; Cl84 3.84 0.19 16.56; Cl85 4.05 3.45 18.09; Cl86 7.36 3.15 18.13; H87 5.88 5.30 16.99"}, "run_times": ["relaxations with the learned potential PET-MAD and D3(BJ) (82 atoms): 29 s on 8 vCPUs (AMD EPYC).", "search for the step's paths with the learned potential PET-MAD and D3(BJ) (87 atoms): 768 s on 16 vCPUs (Intel Xeon).", "r²SCAN+rVV10 relaxation in our DFT code, with the learned potential PET-MAD choosing the steps, 3 runs (82 to 87 atoms): 39 to 96 s each on 16 vCPUs (AMD EPYC).", "r²SCAN+rVV10 single point in our DFT code, with a search for lower electronic states, 6 runs (82 to 87 atoms): 51 to 85 s each on 16 vCPUs (AMD EPYC).", "r²SCAN+rVV10 relaxation of a molecule in our DFT code, with the learned potential PET-MAD choosing the steps (5 atoms): 15 s on 8 vCPUs (AMD EPYC).", "r²SCAN+rVV10 single point of a molecule in our DFT code, with a search for lower electronic states (5 atoms): 18 s on 8 vCPUs (AMD EPYC).", "r²SCAN+rVV10 search for saddles and their ends in our DFT code, with the learned potential PET-MAD choosing the steps (87 atoms): 426 s on 16 vCPUs (AMD EPYC).", "rev-vdW-DF2 single point of a molecule in our DFT code, with a search for lower electronic states (5 atoms): 12 s on 8 vCPUs (AMD EPYC).", "RPBE single point of a molecule in our DFT code, with a search for lower electronic states (5 atoms): 7 s on 8 vCPUs (AMD EPYC).", "HSE06-D3(BJ) single point of a molecule in our DFT code, with a search for lower electronic states (5 atoms): 16 s on 8 vCPUs (AMD EPYC).", "rev-vdW-DF2 single point in our DFT code, with a search for lower electronic states (82 atoms): 45 s on 16 vCPUs (AMD EPYC).", "RPBE single point in our DFT code, with a search for lower electronic states (82 atoms): 38 s on 16 vCPUs (AMD EPYC).", "HSE06-D3(BJ) single point in our DFT code, with a search for lower electronic states (82 atoms): 13 s on one H200.", "rev-vdW-DF2 single points on 3 structures in our DFT code, with a search for lower electronic states (87 atoms): 109 s on 16 vCPUs (AMD EPYC).", "RPBE single points on 3 structures in our DFT code, with a search for lower electronic states (87 atoms): 82 s on 16 vCPUs (AMD EPYC).", "HSE06-D3(BJ) single points on 3 structures in our DFT code, with a search for lower electronic states (87 atoms): 58 s on one H200.", "r²SCAN+rVV10 force constants by finite differences in our DFT code, 4 runs (82 to 87 atoms): 237 to 474 s each on 16 vCPUs (AMD EPYC).", "r²SCAN+rVV10 force constants by finite differences in our DFT code (5 atoms): 65 s on 8 vCPUs (AMD EPYC).", "single points of a molecule or a capped cluster in HSE06-D3(BJ), ωB97M-V, r²SCAN+rVV10, in a triple-zeta basis, in our DFT code, 5 runs (5 to 23 atoms): 5 to 15 s each on 8 vCPUs (AMD EPYC).", "CCSD(T) of a molecule or a capped cluster in a triple-zeta basis, with MP2 in a quadruple-zeta one, in our DFT code (18 atoms): 57 s on 16 vCPUs (AMD EPYC).", "CCSD(T) of a molecule or a capped cluster in a triple-zeta basis, with MP2 in a quadruple-zeta one, in our DFT code (5 atoms): 10 s on 8 vCPUs (AMD EPYC).", "CCSD(T) of a molecule or a capped cluster in a triple-zeta basis, with MP2 in a quadruple-zeta one, in our DFT code, 3 runs (23 atoms): 59 to 72 s each on 32 vCPUs (AMD EPYC)."]}